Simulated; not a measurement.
{"layers_of": "SiH3", "formula": "SiH3", "series": "Only the coverage changes.", "face": "Ru(10-15)", "about": "Part of a network of reactions for the thermal atomic layer deposition of Ru on itself. The slab was cut from the crystal at rev-vdW-DF2's lattice (a = 2.711, c = 4.276 Å), and is 7.2 Å thick, with its lowest 50% of atoms held. It has narrow (0001) terraces, between steps of both close-packed sorts. In rev-vdW-DF2's tests of this slab with Cl, CO and an adatom, a finer k-mesh than the energies' moved an energy of adsorption by up to 0.01 eV (0.6%), a wider cell (where the site was the same) by 0.01 eV (0.6%), and more held layers by 0.13 eV (7.0%), where the percentages are of those energies' mean size.", "method": "Plane-wave PAW DFT in our DFT code. rev-vdW-DF2 made the structures and vibrations, from starts that learned potentials proposed, and r²SCAN+rVV10, optB88-vdW and RPBE are single points on those structures. optB88-vdW is close kin to rev-vdW-DF2, so their agreement shows little. RPBE has no dispersion, so it binds large fragments too weakly, to the slab and to each other. A star marks what is adsorbed. Energies are electronic, with no zero-point energy unless they say so. PET-MAD ran with D3 dispersion. The slab is Ru80, with its lowest 40 atoms held, in a cell of 1.35 nm² by 22.5 Å, with a dipole correction. Its k-mesh is 2×2 shifted for structures and 3×3 for energies, which are extrapolated from a Gaussian smearing of 0.2 eV. Each energy had a search for lower electronic states. rev-vdW-DF2's also tested for a magnet, and the other methods have spin only where it found one. Each layer is the lowest that was found with every copy whole and touching the slab, and with no atom of the slab over about 1.8 Å from its site. It has to repeat with the cell, so an order that doesn't fit is missed. Copies may not come within bonding distance, of about 1.25 single bonds, except by metal, Si or B atoms, or as bare P. Nothing here tests a layer against breaking up, or against a compound of the film.", "known_errors": ["Against 9 binding energies of H, O and small molecules on Ru, Rh and Ir, derived from measurements, the mean absolute error was 0.33 eV (29% of the mean size) in rev-vdW-DF2, 0.49 (43%) in r²SCAN+rVV10, 0.33 (29%) in optB88-vdW and 0.29 (25%) in RPBE. In rev-vdW-DF2, all of them were too strong. RPBE's error is mostly that of NH₃ and two alkanes, which it binds too weakly or not at all. In rev-vdW-DF2, 7 differences between them of over 0.2 eV (0.61 on average) were 25% off, and 100% had the right sign. So rev-vdW-DF2 missed our pass mark (0.2 eV and 25%, with differences under 50% off and 85% right in sign). Trends between faces are barely tested. No measured case had a halogen, a precursor or a large ligand, or was on Mo or a compound.", "Against the 7 densest layers seen in vacuum on Ru and Rh, the mean absolute error was 0.10 of a layer (17% of the mean size) in rev-vdW-DF2, 0.14 (23%) in r²SCAN+rVV10, 0.10 (17%) in optB88-vdW and 0.08 (14%) in RPBE. Ours end where one more molecule binds by under 30 kT, partly at assumed temperatures, and Cl's and Br's were 56% and 31% too dense in rev-vdW-DF2, though slow sticking may limit the measured ones. Against 2 measured falls of binding with coverage on Ru, the mean absolute error was 0.18 eV (41% of the mean size) in rev-vdW-DF2, 0.15 (34%) in r²SCAN+rVV10, 0.18 (40%) in optB88-vdW and 0.07 (16%) in RPBE. So rev-vdW-DF2 met our pass mark (20% in the layers, and 0.2 eV and 50% in the falls). No measured case was of a large ligand, or on Mo or a compound.", "For 42 random fragments and faces, a search twice as long from another seed differed by 0.010 eV a copy on average over 216 counts (4% of their mean change with coverage), and 0.24 at worst, where no atom of the slab had moved by over 0.8 Å. Where one had, it was 0.037 eV a copy on average over 69 counts (11% of their mean change with coverage), and 0.23 at worst.", "In 54 random cases with no spin in the narrower cells, VASP's r²SCAN+rVV10 gave the changes in a copy's mean energy with coverage within 0.011 eV of this program's on average (2.4% of their mean size), and 0.05 eV at worst."], "search": "At each count the learned potential PET-MAD began 80 to 96 relaxations, of ordered and random arrangements and of changes to the lowest. Another learned potential also ranked the lowest, with short anneals. DFT relaxed up to 5 of each count, and a lower one may exist.", "reaction": "SiH4(g) → SiH3* + 0.5 H2(g)", "how_to_read": "A further copy's energy is the mean for those added since the row before. Structures have z from the clean slab's highest atom, and leave out H. Distances between copies leave out H. Only the last listed copy vibrates, with everything else still, and it needn't be a typical one.", "clean_face_in_rev-vdW-DF2": {"sides_Å": [[12.57, 0.0], [-1.17, 10.78]], "repeats_of_its_smallest_cell": 4, "work_function_eV": 4.87, "highest_atoms_Å": "Ru 11.09 9.38 -2.29; Ru 11.38 6.69 -2.30; Ru 11.67 3.99 -2.30; Ru 11.97 1.30 -2.30; Ru 3.05 8.51 -1.58; Ru 3.34 5.82 -1.58; Ru 3.63 3.12 -1.58; Ru 3.93 0.43 -1.58; Ru 9.04 7.80 -1.49; Ru 9.34 5.10 -1.49; Ru 9.63 2.41 -1.49; Ru 8.75 10.49 -1.49; Ru 0.99 6.92 -0.91; Ru 1.29 4.23 -0.91; Ru 1.58 1.53 -0.91; Ru 0.70 9.62 -0.91; Ru 6.67 8.90 -0.76; Ru 6.97 6.21 -0.76; Ru 7.26 3.52 -0.76; Ru 7.55 0.82 -0.76; Ru 11.30 8.04 -0.15; Ru 11.60 5.35 -0.15; Ru 11.89 2.65 -0.15; Ru 11.01 10.74 -0.15; Ru 4.74 7.33 0.00; Ru 5.03 4.64 0.00; Ru 5.32 1.94 0.00; Ru 4.44 10.03 0.00"}, "layers": [{"copies": 1, "per_nm²": 0.7, "each_further_copy_eV": {"rev-vdW-DF2": -2.43, "r²SCAN+rVV10": -2.77, "optB88-vdW": -2.26, "RPBE": -1.87, "range": "0.90 eV, 39% of their mean size (0.51 eV without RPBE)", "signs": "agree"}, "in_rev-vdW-DF2": {"copies_by_their_bonds": {"H to 1 Ru (×2); Si to 3 Ru": 1}, "bonds_to_the_slab_Å": {"H–Ru": "1.73", "Si–Ru": "2.38 to 2.39"}, "mean_bader_charge_e": 0.13, "work_function_eV": 4.86, "largest_move_of_a_slab_atom_Å": 0.12, "the_last_copy's_wavenumbers_cm-1": "176 198 340 375 425 488 573 811 821 1613 1616 2139", "structure_Å": "Si -0.23 9.52 1.33"}}, {"copies": 7, "per_nm²": 5.2, "each_further_copy_eV": {"rev-vdW-DF2": -2.27, "r²SCAN+rVV10": -2.55, "optB88-vdW": -2.09, "RPBE": -1.61, "range": "0.94 eV, 44% of their mean size (0.46 eV without RPBE)", "signs": "agree"}, "mean_of_all_copies_eV": {"rev-vdW-DF2": -2.3, "r²SCAN+rVV10": -2.58, "optB88-vdW": -2.11, "RPBE": -1.65}, "in_rev-vdW-DF2": {"copies_by_their_bonds": {"H to 1 Ru (×2); Si to 3 Ru": 2, "H to 1 Ru (×2); Si to 4 Ru": 2, "H to 1 Ru; Si to 2 Ru": 2, "H to 1 Ru (×2); Si to 5 Ru": 1}, "bonds_to_the_slab_Å": {"H–Ru": "1.67 to 1.73", "Si–Ru": "2.34 to 2.86"}, "to_the_nearest_other_copy_Å": "2.83 to 4.41", "contacts_of_bonding_length_between_copies": {"Si–Si": 1}, "mean_bader_charge_e": 0.12, "work_function_eV": 4.81, "largest_move_of_a_slab_atom_Å": 0.24, "the_last_copy_is_bonded": "H to 1 Ru (×2); Si to 3 Ru", "the_last_copy's_wavenumbers_cm-1": "185 199 345 417 494 524 578 886 928 1598 1607 2128", "structure_Å": "Si 0.00 6.70 1.37; Si 8.78 5.00 0.71; Si 5.15 3.21 2.07; Si 4.96 6.03 2.08; Si 2.41 8.62 0.73; Si 8.12 10.39 0.70; Si 0.68 1.44 1.34"}}, {"copies": 8, "per_nm²": 5.9, "each_further_copy_eV": {"rev-vdW-DF2": -2.05, "r²SCAN+rVV10": -2.34, "optB88-vdW": -1.68, "RPBE": -1.11, "range": "1.23 eV, 69% of their mean size (0.66 eV without RPBE)", "signs": "agree"}, "mean_of_all_copies_eV": {"rev-vdW-DF2": -2.27, "r²SCAN+rVV10": -2.55, "optB88-vdW": -2.06, "RPBE": -1.58}, "in_rev-vdW-DF2": {"copies_by_their_bonds": {"H to 1 Ru; Si to 2 Ru": 2, "H to 1 Ru (×2); Si to 5 Ru": 2, "H to 1 Ru (×2); Si to 3 Ru": 2, "H to 1 Ru (×2); Si to 4 Ru": 1, "H to 1 Ru; H to 2 Ru; Si to 3 Ru": 1}, "bonds_to_the_slab_Å": {"H–Ru": "1.64 to 1.87", "Si–Ru": "2.30 to 2.70"}, "to_the_nearest_other_copy_Å": "2.96 to 4.87", "mean_bader_charge_e": 0.15, "work_function_eV": 4.78, "largest_move_of_a_slab_atom_Å": 0.27, "the_last_copy_is_bonded": "H to 1 Ru; H to 2 Ru; Si to 3 Ru", "the_last_copy's_wavenumbers_cm-1": "143 223 340 353 475 502 545 907 982 1433 1631 2120", "structure_Å": "Si 5.23 6.16 2.11; Si 5.69 3.24 2.10; Si 8.81 5.09 0.70; Si 2.44 8.65 0.74; Si -0.01 6.73 1.36; Si 2.94 3.17 0.68; Si 0.61 1.40 1.40; Si 7.57 10.25 0.83"}}], "denser_layers": "With 9 copies PET-MAD's relaxations left no such layer: a copy broke up (32 starts). DFT didn't try that count. So the last row is where the search ended, and a real layer may saturate before or after it.", "lower_structures": ["In rev-vdW-DF2, with 1 in the cell, a start in which a copy broke up ended 0.84 eV a cell lower, so that layer is at best metastable.", "In rev-vdW-DF2, with 7 in the cell, a start in which a copy broke up ended 1.10 eV a cell lower, so that layer is at best metastable.", "In rev-vdW-DF2, with 8 in the cell, a start in which a copy broke up ended 0.69 eV a cell lower, so that layer is at best metastable."], "whether_the_methods_agree_on_further_copies": {"margin_eV": 0.05, "on_each_member's_sign": {"agree": 3, "disagree": 0}, "on_each_pair's_order": {"agree": 3, "disagree": 0}}, "notes_on_the_results": {"doubts": ["The layer of 4 has no energy. In DFT a copy broke up.", "The layer of 6 has no energy. In DFT a copy broke up."]}, "run_times": ["a search for a fragment's layers with the learned potential PET-MAD (128 atoms): 2,928 s on 16 vCPUs (AMD EPYC).", "anneals by molecular dynamics, and relaxations with a learned potential, and not DFT, 5 runs (84 to 112 atoms): 87 to 118 s each on one shared H100.", "relaxations with a learned potential, and not DFT, 5 runs (84 to 112 atoms): 1 to 2 s each on one shared H100.", "rev-vdW-DF2 relaxation of a slab in our DFT code, 27 runs (80 to 112 atoms): 45 to 366 s each on 16 vCPUs (AMD EPYC).", "rev-vdW-DF2 single point on a slab in our DFT code, with a search for lower electronic states, 5 runs (80 to 112 atoms): 29 to 661 s each on 16 vCPUs (AMD EPYC, Intel Xeon).", "r²SCAN+rVV10 single point on a slab in our DFT code, with a search for lower electronic states, 4 runs (80 to 112 atoms): 156 to 310 s each on 16 vCPUs (AMD EPYC).", "optB88-vdW single point on a slab in our DFT code, with a search for lower electronic states, 4 runs (80 to 112 atoms): 54 to 120 s each on 16 vCPUs (AMD EPYC).", "RPBE single point on a slab in our DFT code, with a search for lower electronic states, 4 runs (80 to 112 atoms): 37 to 66 s each on 16 vCPUs (AMD EPYC).", "rev-vdW-DF2 force constants of an adsorbate by finite differences in our DFT code, 3 runs (84 to 112 atoms): 488 to 637 s each on 16 vCPUs (AMD EPYC)."]}